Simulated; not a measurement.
{"formula": "FeCoPdPt", "space_group": "I-4m2", "property": "magnetic ground state among collinear orders", "method": {"name": "r²SCAN", "program": "dft", "known_error": "On metals of V to Ni other than oxides and halides in our tests, it told rightly whether a magnet has a net moment or is an antiferromagnet in 82 of 96, made strong magnets' net moments 14% too large on average, and gave moments to 13 of 22 that have no magnetic order. Its competing phases and elements may have used any of our builds. Put on one zero, their energies agreed within 0.13 meV per atom in nine of ten, but about one magnetic run in fifty ended in another state."}, "notes": ["The moments are spins alone, and a site's is that within a sphere whose radius is about 0.4 of its atom's shortest bond.", "The values with spin–orbit coupling rest on a further run, with no atom moved and the spins started along c. All the others leave it out.", "Moments that are too large can reverse the polarisation's sign, as they do in iron.", "r²SCAN puts the magnetic metals Cr, Fe and Co too low in energy beside many of their compounds, so one that has been made can seem unstable, most of all where that element is among its competing phases.", "In our tests r²SCAN made most magnetic metals' net moments too large, a few by over half. A weak moment can be several times too large, and even a large one may not be real."], "caution": "Some of these results are doubtful; see the notes after them.", "values": {"magnetic_order": "ferromagnetic", "kind_of_order_is_decided_in_this_method": true, "net_moment_μB_per_formula_unit": 6.02, "magnetisation_T": 1.29, "site_moments_μB": {"Fe": 3.37, "Co": 2.13, "Pd": 0.37, "Pt": 0.44}, "spin_polarisation_at_fermi_level_percent": -41, "with_spin_orbit": {"sizes_of_spin_moments_μB": {"Fe": 3.37, "Co": 2.12, "Pd": 0.36, "Pt": 0.43}, "net_spin_moment_μB_per_formula_unit": 6.0}, "without_it_on_the_same_k_points": {"sizes_of_spin_moments_μB": {"Fe": 3.37, "Co": 2.13, "Pd": 0.37, "Pt": 0.44}, "net_spin_moment_μB_per_formula_unit": 6.03}, "list_of_orders": [{"order": "parallel spins", "energy_meV_per_magnetic_atom": 0}, {"order": "spins opposed in none of the Co–Fe pairs at 2.71 Å, half at 3.70 Å and none of the Fe–Fe pairs at 3.83 Å", "energy_meV_per_magnetic_atom": 39}, {"order": "spins opposed in none of the Co–Fe pairs at 2.71 Å, all at 3.70 Å and none of the Fe–Fe pairs at 3.83 Å", "energy_meV_per_magnetic_atom": 60}, {"order": "Co opposed to Fe (spins opposed in all of the Co–Fe pairs at 2.71 Å, all at 3.70 Å and none of the Fe–Fe pairs at 3.83 Å)", "energy_meV_per_magnetic_atom": 187}]}, "structure": {"cell": {"a": 3.826, "c": 7.406}, "sites": [["Fe", "2a", 0, 0, 0], ["Co", "2b", 0, 0, 0.5], ["Pd", "2c", 0, 0.5, 0.25], ["Pt", "2d", 0, 0.5, 0.75]], "relaxed_in": "r²SCAN", "starting_structure": "a calculated one from the Alexandria database"}, "ground_state": {"method": "r²SCAN", "program": "dft", "energy_above_hull_meV_per_atom": 27}, "notes_on_the_results": {"notes": ["By their coarse meshes of k-points, the list's energies can be several meV off.", "The polarisation is averaged over about 0.1 eV, and is negative since it favours the minority spin.", "This is the lowest state found from 13 collinear starts. The list's distances and energies, per Fe or Co atom, are from rougher runs with fewer k-points, on the structure relaxed from parallel spins. With the two compared states relaxed and with the full k-points, the best other state of short period (spins opposed in none of the Co–Fe pairs at 2.71 Å, all at 3.70 Å and none of Fe–Fe at 3.83 Å) lies 53 meV per Fe or Co atom higher. An order that turns over less often, as with two layers up and two down, or unevenly, as with one spin in four, lies closer to parallel spins, at +34 meV per Fe or Co atom with the full k-points, but isn't counted as the best other state. The list leaves out further states, from +143 up."]}}